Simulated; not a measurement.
{"formula": "Y6BiAs2Se3", "space_group": "C2/m", "property": "plasma frequency and Fermi velocity", "method": {"name": "r²SCAN+rVV10", "program": "The DFT code and BoltzTraP2 26.3.1", "known_error": "In our tests on 28 metals, its plasma frequencies missed the measured ones by 13% in the median and were mostly too high, most of all in the magnets Fe and FeSn, at 1.7 and 2.6 times the measured."}, "notes": ["BoltzTraP2 interpolated the bands from 4483 irreducible k-points. The sums over the Fermi surface are at 300 K, without spin–orbit coupling. The plasma frequency is Drude's, unscreened. All electrons are taken to have one mean free path λ, which isn't calculated. Correlations that make electrons heavier are left out."], "structure": {"cell": {"a": 18.046, "b": 4.139, "c": 8.306, "beta": 102.85}, "sites": [["Y", "4i", 0.1708, 0, 0.5775], ["Y", "4i", 0.1729, 0, 0.1], ["Y", "4i", 0.4946, 0, 0.7334], ["Bi", "2a", 0, 0, 0], ["As", "4i", 0.3324, 0, 0.6644], ["Se", "2c", 0, 0, 0.5], ["Se", "4i", 0.3363, 0, 0.1664]], "relaxed_in": "r²SCAN+rVV10", "starting_structure": "a calculated one from the Alexandria database"}, "values": {"plasma_frequency_eV": 3.59, "rms_fermi_velocity_1e5_m_per_s": 6.1, "resistivity_times_mean_free_path_1e-16_ohm_m2": 24.5, "lowest_plasma_frequency_eV": 2.93, "highest_plasma_frequency_eV": 4.08, "resistivity_times_mean_free_path_along_best_axis_1e-16_ohm_m2": 19.4, "resistivity_times_mean_free_path_along_worst_axis_1e-16_ohm_m2": 34.8}, "ground_state": {"method": "r²SCAN+rVV10", "program": "dft", "energy_above_hull_meV_per_atom": 30, "magnetic_order": "none"}, "notes_on_the_results": {"notes": ["The plasma frequency is 4.08 eV at 2° from a, 3.67 along b and 2.93 at 2° from the normal to the ab plane, with a root mean square of 3.59. On their own k-mesh, these sums have 0.33 states per eV and atom at the Fermi level.", "The resistivity times λ is 19.4 × 10⁻¹⁶ Ω m² along a, 23.8 along b and 34.8 normal to the ab plane, with a harmonic mean of 24.5."]}, "run_times": {"this_property": ["r²SCAN+rVV10 single point with band energies, 11 runs (12 atoms, 160 k-points): from 18 s (bands at 82 k-points) to 73 s (bands at 1,494 k-points) on 16 vCPUs (AMD EPYC), summing to 7.7 min.", "BoltzTraP2, band interpolation and Boltzmann transport, 4 runs (12 atoms, 5 bands): from 4 s (82 irreducible k-points) to 9 s (1,453 irreducible k-points) on 4 vCPUs (Intel Xeon), summing to 21 s.", "BoltzTraP2, band interpolation and Boltzmann transport (12 atoms, 5 bands, 4,483 irreducible k-points): 56 s on 32 vCPUs (AMD EPYC).", "Together these used 2.6 vCPU-hours."]}}